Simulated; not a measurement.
{"formula": "Ta8W2Mo", "space_group": "C2/m", "property": "orbital make-up of the electronic states", "method": {"name": "r²SCAN, with Löwdin's projections of the states", "program": "our DFT code", "known_error": "In our tests on 61 crystals, our DFT code and VASP agreed within 0.05 eV on a centre and 1 point on a share nine times in ten, but another choice of orbitals often changes a share by 10 to 60% of itself, and typically moves a centre by 0.1 eV, or by 0.3 for an early metal's d and 0.7 for a metal's p."}, "notes": ["Our DFT code projects the states on free atoms' orbitals, made orthogonal by Löwdin's method, and our own script averages over energy, so counts and shares are approximate.", "A shell's centre is the mean energy of the middle 80% of its filled states, over all its element's atoms, and its marks are the means around their 10% and 90% points. Its count includes its share of the bonds, so a formally empty shell has one too.", "Energies are from the Fermi level, and states are counted down to −17 eV. A shell may have gaps between its marks, so its centre is a mean and needn't be a level. Weight in a distant band can pull a mark far out, and the centre too.", "Densities of states are of both spins, and are converged to about 5%, except beside narrow peaks and in dips. Those at the Fermi level are averaged over about 0.1 eV, so beside a steep edge they take in its tail.", "The rest of the states lies in shells that aren't named, such as most elements' outer s, or in no orbital, as between the atoms. Most metals' empty p shells aren't projected on, so their neighbours' counts and shares take in part of that weight.", "These states are calculated without spin–orbit coupling, which would split Ta 5d and W 5d."], "values": {"filled_shells": {"Ta 5d": {"electrons_per_atom": 4.0, "centre_eV": -1.93, "lower_mark_eV": -4.0, "upper_mark_eV": -0.4}, "W 5d": {"electrons_per_atom": 5.0, "centre_eV": -1.99, "lower_mark_eV": -4.0, "upper_mark_eV": -0.5}, "Mo 4d": {"electrons_per_atom": 5.4, "centre_eV": -1.9, "lower_mark_eV": -3.9, "upper_mark_eV": -0.5}}, "states_at_the_fermi_level_per_eV_per_atom": 0.83, "mean_states_per_eV_per_atom_in_ranges_from_the_fermi_level": {"−1.5 to 0 eV": 1.3, "−0.3 to 0 eV": 1.0, "0 to 0.3 eV": 0.76, "0 to 1.5 eV": 0.47}, "shares_at_the_fermi_level_percent": {"Ta 5d": 66, "W 5d": 12, "Mo 4d": 6, "the rest": 16}, "states_at_the_fermi_level_per_eV_per_atom_of_its_element": {"Ta 5d": 0.75, "W 5d": 0.53, "Mo 4d": 0.56}}, "structure": {"cell": {"a": 13.386, "b": 4.634, "c": 7.085, "beta": 119.74}, "sites": [["Ta", "4i", 0.0941, 0, 0.452], ["Ta", "4i", 0.18, 0, 0.9192], ["Ta", "4i", 0.3636, 0, 0.8137], ["Ta", "4i", 0.4494, 0, 0.275], ["W", "4i", 0.2749, 0, 0.3651], ["Mo", "2a", 0, 0, 0]], "relaxed_in": "r²SCAN", "starting_structure": "a calculated one from the Alexandria database"}, "ground_state": {"method": "r²SCAN", "program": "our DFT code", "energy_above_hull_meV_per_atom": 8, "magnetic_order": "none"}, "notes_on_the_results": {"notes": ["Within 1.5 eV of the Fermi level the density of states, per eV and atom and averaged over about 0.1 eV, is highest (1.61) at −0.70 eV. It stays above half of that from −2.12 to +0.03 eV, which reaches beyond those 1.5 eV. Within 1.5 eV of the Fermi level it is lowest (0.31) at +1.10 eV."]}, "run_times": {"this_property": ["Our DFT code, r²SCAN single point with density of states (11 atoms, 384 k-points, 2,475-point k-mesh for the density of states): 62 s on 16 vCPUs (AMD EPYC)."]}}